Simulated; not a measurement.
{"formula": "SrCa2TeO6", "space_group": "P2_1/c", "property": "elastic stiffness", "method": {"name": "r²SCAN, from the stresses under strains of about 1% with the atoms relaxed, at 0 K", "program": "dft", "known_error": "In our tests of r²SCAN on semiconductors and insulators without moments, the bulk modulus was typically 6% from the measured one (167 crystals), and the shear modulus 4%, mostly too high (57)."}, "notes": ["The constants are the independent ones, in Voigt's notation, with x along a and y in the plane of a and b.", "The first three moduli are a polycrystal's, as Hill's means of Reuss's and Voigt's bounds, and they give the sound speeds and the Debye temperature. The hydrostatic bulk modulus is a single crystal's, in the limit of zero pressure. The minimum conductivity is Cahill's estimate of what vibrations alone would carry in the same solid fully disordered, at high temperature, and isn't the crystal's.", "An elastically stable crystal can still have unstable vibrations.", "The values leave out spin–orbit coupling.", "The remaining notes are on the crystal's structure and ground state.", "The gap in r²SCAN is typically 20 to 30% too narrow, by our tests."], "values": {"bulk_modulus_GPa": 108, "shear_modulus_GPa": 60.4, "young_modulus_GPa": 153, "poisson_ratio": 0.26, "elastically_stable": true, "elastic_constants_GPa": {"C11": 201, "C12": 80.0, "C13": 62.7, "C22": 220, "C23": 53.5, "C33": 169, "C44": 55.1, "C55": 63.3, "C66": 58.0, "C15": -4.9, "C25": -11.8, "C35": 19.1, "C46": -2.0}, "density_g_per_cm3": 4.69, "hydrostatic_bulk_modulus_GPa": 107, "bulk_modulus_bounds_GPa": [107, 109], "shear_modulus_bounds_GPa": [59.3, 61.5], "universal_anisotropy_index": 0.21, "bulk_over_shear_modulus": 1.79, "young_moduli_along_x_y_z_GPa": [159, 179, 137], "linear_compressibilities_along_x_y_z_per_TPa": [2.65, 2.53, 4.19], "longitudinal_sound_speed_km_per_s": 6.34, "transverse_sound_speed_km_per_s": 3.59, "mean_sound_speed_km_per_s": 3.99, "debye_temperature_K": 495, "minimum_lattice_thermal_conductivity_W_per_m_K": 1.3}, "structure": {"cell": {"a": 5.635, "b": 5.996, "c": 9.874, "beta": 123.79}, "sites": [["Sr", "2a", 0, 0, 0], ["Ca", "4e", 0.2191, 0.0453, 0.731], ["Te", "2d", 0.5, 0, 0.5], ["O", "4e", 0.1774, 0.1635, 0.4638], ["O", "4e", 0.2505, 0.7403, 0.4053], ["O", "4e", 0.4102, 0.0897, 0.2875]], "relaxed_in": "r²SCAN", "starting_structure": "a calculated one from the Alexandria database"}, "ground_state": {"method": "r²SCAN", "program": "dft", "energy_above_hull_meV_per_atom": 61, "magnetic_order": "none"}, "run_times": {"this_property": ["r²SCAN relaxation in a fixed cell for the elastic constants, 9 runs (20 atoms, 72 k-points): from 5 s (1 step) to 22 s (5 steps) on 16 vCPUs (AMD EPYC), summing to 2.1 min."]}}